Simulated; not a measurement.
{"formula": "MoC", "space_group": "P6_3/mmc", "property": "relaxed structure and ground state", "method": {"name": "LAK", "program": "VASP 6.6.1", "in_general": "The crystal is relaxed with density functional theory in VASP, a plane-wave PAW code, using LAK, a meta-GGA functional, with spin. DFT starts from a learned potential's guess (PET-MAD or PET-OMat) where that lies near the starting structure, and from the starting structure too where the guess goes far. A few collinear magnetic orders are tried wherever a moment survives, and the relaxation keeps the starting symmetry unless such an order lowers it. All this is at 0 K, for perfectly ordered crystals, without zero-point energy, spin–orbit coupling, a Hubbard U or long-range dispersion forces. VASP gives the energies, forces and stresses, and our own optimiser moves the atoms and the cell, with the stress corrected for the finite cutoff."}, "structure": {"cell": {"a": 3.045, "c": 10.632}, "sites": [["Mo", "4f", "1/3", "2/3", 0.6195], ["C", "2a", 0, 0, 0], ["C", "2c", "1/3", "2/3", 0.25]], "relaxed_in": "LAK", "starting_structure": "a calculated one from the Materials Project", "before_relaxation": {"space_group": "P6_3/mmc", "cell": {"a": 2.993, "c": 10.93}, "sites": [["Mo", "4f", "1/3", "2/3", 0.6212], ["C", "2a", 0, 0, 0], ["C", "2c", "1/3", "2/3", 0.25]]}}, "values": {"volume_Å3_per_atom": 10.67, "density_g_per_cm3": 8.4, "formation_energy_eV_per_atom": 0.176, "band_gap_eV": 0.0, "magnetic_order": "none"}, "notes_on_the_results": {"notes": ["Relaxed MoC: space group P6_3/mmc, 8 atoms in the primitive cell, 10.67 Å³ per atom, 8.40 g/cm³", "Neighbours: Mo has 6 C (3 at 2.17 and 3 at 2.24 Å) and 10 Mo (1 at 2.77, 6 at 3.04 and 3 at 3.09 Å) [MoC₆ octahedron, angles 86 to 93°]. C1 has 6 Mo at 2.17 Å. C2 has 6 Mo at 2.24 Å.", "DFT ends in this structure both from the starting structure and from a learned potential's guess.", "Formation energy: 0.176 eV per atom, from bcc Mo (space group Im-3m) and graphite (space group P6_3/mmc).", "Magnetism: no moments. No lower state came from starting with parallel spins.", "Band gap (LAK): none, so it is a metal. The density of states at the Fermi level, averaged over about 0.1 eV, is 0.71 per eV per atom."]}, "run_times": {"this_calculation": ["The learned potential PET-MAD, first guess at the structure, which DFT may not use (8 atoms): 12 s on 4 vCPUs (AMD EPYC).", "VASP, LAK single point, 5 runs (8 atoms): from 56 s (363 k-points, light settings) to 2.4 min (363 k-points, spin-polarised, light settings) on 4 vCPUs (AMD EPYC), summing to 8.5 min.", "The learned potential PET-OMat, finite-difference Hessian to precondition DFT's relaxation, 3 runs (8 atoms): 9 to 11 s each on 4 vCPUs (AMD EPYC), summing to 31 s.", "VASP, LAK relaxation, 2 runs (8 atoms): 5.2 min (98 k-points, 7 steps) and 5.6 min (300 k-points, 6 steps) on 4 vCPUs (AMD EPYC).", "VASP, LAK relaxation (8 atoms, 676 k-points, 4 steps): 3.6 min on 16 vCPUs (AMD EPYC).", "VASP, LAK single point with band energies (8 atoms, 676 k-points, bands at 123 k-points): 4.5 min on 4 vCPUs (AMD EPYC).", "Together these used 2.6 vCPU-hours."]}}